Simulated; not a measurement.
{"fragment": "SiCl4", "formula": "SiCl4", "covered_by": "Me-amd*, 4 in the cell, or 2.6 a nm²", "abbreviations": {"Me-amd": "N,N'-dimethylacetamidinate, C4H9N2"}, "face": "NiSi₂(111)", "about": "Part of a network of reactions for the thermal atomic layer deposition of NiSi2 on itself. The slab was cut from the crystal at rev-vdW-DF2's lattice (a = 5.437 Å), and is 10.9 Å thick, with its lowest 50% of atoms held and Si outermost. In rev-vdW-DF2 it had the lowest surface energy of 18 endings of 9 low-index faces that aren't polar, each in its smallest cell, at chemical potentials midway between those of the film's equilibria with its two neighbouring solids. In rev-vdW-DF2's tests of this slab with Cl, CO and an adatom, a finer k-mesh than the energies' moved an energy of adsorption by up to 0.02 eV (2.5%), a wider cell (where the site was the same) by 0.009 eV (1.1%), and more held layers by 0.01 eV (1.2%), where the percentages are of those energies' mean size.", "method": "Plane-wave PAW DFT in our DFT code. rev-vdW-DF2 made the structures and vibrations, from starts that learned potentials proposed, and r²SCAN+rVV10, optB88-vdW and RPBE are single points on those structures. optB88-vdW is close kin to rev-vdW-DF2, so their agreement shows little. RPBE has no dispersion, so it binds large fragments too weakly, to the slab and to each other. A star marks what is adsorbed. Energies are electronic, with no zero-point energy unless they say so. PET-MAD ran with D3 dispersion. The slab is Ni48Si96, with its lowest 72 atoms held, in a cell of 1.54 nm² by 30 Å, with a dipole correction. Its k-mesh is 2×2 shifted for structures and 2×2 shifted for energies, which are extrapolated from a Gaussian smearing of 0.2 eV. Each energy had a search for lower electronic states. rev-vdW-DF2's also tested for a magnet, and the other methods have spin only where it found one. In a bond or a structure the slab's atoms are marked (s) and the layer's (l), and z is from the slab's highest atom under the layer alone. Atoms count as bonded within 1.22 times the sum of their covalent radii plus 0.1 Å, and hollows of different stacking aren't told apart. Wavenumbers are with the slab held still, so by the reduced mass the stretch of a bond to one of its atoms is too low, by up to about half where that atom is much the lighter. The layer is held still too, so the stretch of a heavy atom's bond to one of its light atoms can be several times too low. The layer's copies are spectators, and whatever the equation names is added to them. Every structure has that same count, which stay whole on the slab but are arranged anew, and its energy is taken against the layer alone, as its own search arranged it, which needn't be the lowest way. What is added can squeeze the spectators into the rest of a small cell, which can cost more than on a wide face at this coverage. Only a metal atom that is added, bare or in a complex, may bond to spectators, and not if one of its ligands is their like. Any other bond to one counts as another species, and so as another step. Whether such a layer would form, or last at a process's temperature, isn't tested here.", "the_layer_alone_in_rev-vdW-DF2": {"copies_by_their_bonds": {"N to 1 Si (×2)": 4}}, "known_errors": ["Against 9 binding energies of H, O and small molecules on Ru, Rh and Ir, derived from measurements, the mean absolute error was 0.33 eV (29% of the mean size) in rev-vdW-DF2, 0.49 (43%) in r²SCAN+rVV10, 0.33 (29%) in optB88-vdW and 0.29 (25%) in RPBE. In rev-vdW-DF2, all of them were too strong. RPBE's error is mostly that of NH₃ and two alkanes, which it binds too weakly or not at all. In rev-vdW-DF2, 7 differences between them of over 0.2 eV (0.61 on average) were 25% off, and 100% had the right sign. So rev-vdW-DF2 missed our pass mark (0.2 eV and 25%, with differences under 50% off and 85% right in sign). Trends between faces are barely tested. No measured case had a halogen, a precursor or a large ligand, or was on Mo or a compound.", "That check is of clean faces. Among spectators only two values were checked, water's binding among O on Ru and CO's barrier to burning among O on Rh (with 0.44 of a layer, against the measured 0.5), and the mean absolute error was 0.18 eV (20% of the mean size) in rev-vdW-DF2, 0.33 (37%) in r²SCAN+rVV10, 0.18 (21%) in optB88-vdW and 0.27 (30%) in RPBE. These are too few for a pass.", "A lower arrangement may exist. A fragment that is no step's reactant has seldom had such a start.", "Of 161 random states and tops on covered faces, a search twice as long from another seed found one lower by over 0.1 eV for 29 (18%), by 1.12 eV at most, and only a higher one for 25. It found one for 1 of the 2 that had none.", "In 14 random cases with no spin in the narrower cells, VASP's r²SCAN+rVV10 gave the saddles' heights over their two ends within 0.008 eV of this program's on average (1.0% of their mean size), and 0.04 eV at worst."], "search": "The learned potential PET-MAD relaxed 56 starts, and then 32 changes to the lowest. The starts brought the free molecule down onto the layer or into a hole in it, or took its poses from the clean face, so a lower form may lie behind a barrier. Another learned potential relaxed the lowest again. DFT relaxed 4 of the proposed structures.", "reaction": "SiCl4(g) → SiCl4*", "its_energy_eV": {"covered": {"rev-vdW-DF2": -0.4, "r²SCAN+rVV10": -0.42, "optB88-vdW": -0.62, "RPBE": 1.04, "range": "1.66 eV, 268% of their mean size (0.22 eV without RPBE)", "signs": "differ, but only by RPBE's"}, "clean": {"rev-vdW-DF2": -0.4, "r²SCAN+rVV10": -0.42, "optB88-vdW": -0.52, "RPBE": 0.23}}, "rise_from_the_clean_face_eV": {"rev-vdW-DF2": 0.0, "r²SCAN+rVV10": 0.01, "optB88-vdW": -0.11, "RPBE": 0.8, "range": "0.91 eV, 396% of their mean size (0.12 eV without RPBE)", "signs": "differ, but only by RPBE's"}, "in_rev-vdW-DF2": {"bonded": "it lies clear of the slab", "bonded_on_the_clean_face": "no bond to the slab", "bonds_to_the_slab_Å": "none, and the nearest contact is 3.50 Å", "own_bonds_Å": {"Cl1–Si2": 2.06, "Si2–Cl3": 2.03, "Si2–Cl4": 2.04, "Si2–Cl5": 2.07}, "bader_charge_e": -0.14, "bader_charges_e": {"Cl1": -0.74, "Si2": 2.81, "Cl3": -0.74, "Cl4": -0.73, "Cl5": -0.74}, "work_function_eV": {"the_layer_alone": 2.03, "with_it": 2.4}, "wavenumbers_cm-1": "17 22 33 37 40 44 133 141 191 197 201 335 545 564 584", "to_the_nearest_spectators_Å": ["Cl4–H(l) 3.03", "Cl4–H(l) 3.06", "Cl5–C(l) 3.87"], "structure_Å": "Cl1 0.00 0.00 5.80; Si2 1.09 -0.80 4.24; Cl3 1.63 0.68 2.96; Cl4 -0.03 -2.22 3.30; Cl5 2.78 -1.68 5.03; H(l) 1.75 -4.22 1.88; H(l) -2.67 -1.68 1.87; C(l) 5.34 -3.11 2.50"}, "notes": ["Some of the clean face's values are from a cell of another width."], "run_times": ["a search for a fragment's layers with the learned potential PET-MAD (264 atoms): 8,085 s on 16 vCPUs (AMD EPYC).", "anneals by molecular dynamics, and relaxations with a learned potential, and not DFT (204 atoms): 179 s on one shared H100.", "relaxations with a learned potential, and not DFT, 2 runs (204 to 209 atoms): 2 to 3 s each on one shared H100.", "rev-vdW-DF2 relaxation of a slab in our DFT code, 8 runs (204 to 209 atoms): 246 to 915 s each on 16 vCPUs (AMD EPYC).", "rev-vdW-DF2 single point on a slab in our DFT code, with a search for lower electronic states, 3 runs (204 to 209 atoms): 101 to 692 s each on 16 vCPUs (AMD EPYC, Intel Xeon).", "a search for a fragment's poses with the learned potential PET-MAD (149 atoms): 1,295 s on 16 vCPUs (AMD EPYC).", "a search for a fragment's poses among spectators with the learned potential PET-MAD (209 atoms): 1,425 s on 16 vCPUs (AMD EPYC).", "r²SCAN+rVV10 single point on a slab in our DFT code, with a search for lower electronic states, 2 runs (204 to 209 atoms): 379 to 528 s each on 16 vCPUs (AMD EPYC).", "optB88-vdW single point on a slab in our DFT code, with a search for lower electronic states, 2 runs (204 to 209 atoms): 102 to 111 s each on 16 vCPUs (AMD EPYC).", "RPBE single point on a slab in our DFT code, with a search for lower electronic states, 2 runs (204 to 209 atoms): 60 to 65 s each on 16 vCPUs (AMD EPYC).", "rev-vdW-DF2 force constants of an adsorbate by finite differences in our DFT code (209 atoms): 1,431 s on 16 vCPUs (AMD EPYC)."]}